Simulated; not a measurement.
{"series": "AlN with 8 Ca on cation sites and 8 X on cation sites, in a cell of 48 formula units, as a film at -2% strain", "what_changes": "the element X", "about": "These values are gathered from the members' own records, and the series may have further members that aren't given here. A pair of members is compared in the methods that have both. The methods disagree on it if two put it in opposite orders, each by more than any stated margin, and it's otherwise too close to tell if one is within that margin. Signs are counted likewise. A percentage is null where the mean size is within the margin. Agreement between methods doesn't show that they're right.", "quantities": [{"quantity": "the wurtzite phase's gap, in eV", "methods_and_checks": ["DFT, from structures that the learned potential PET-MAD proposed. Each semilocal functional has its own relaxations, and any other method is a single point on those of r²SCAN+rVV10. A film is a bulk cell, strained from its own composition's stress-free wurtzite phase. The gap counts a defect's level. The nearest checks against measurements follow. The HSE06 gap, against AlScN, AlBN, AlYN and ZnMgO films: 12% off on 13 values (mark 10%); the changes are 39% off; 7 of 8 go the right way. This missed our marks."], "members": [{"member": "Ti", "r²SCAN+rVV10": 1.6, "r²SCAN": 1.6, "PBEsol": 1.36, "LDA": 1.33, "HSE06": 2.46}, {"member": "Zr", "r²SCAN+rVV10": 1.95, "r²SCAN": 1.96, "PBEsol": 1.62, "LDA": 1.58, "HSE06": 2.7}, {"member": "Hf", "r²SCAN+rVV10": 2.18, "r²SCAN": 2.2, "PBEsol": 1.81, "LDA": 1.77, "HSE06": 2.95}, {"member": "Si", "r²SCAN+rVV10": 3.05, "r²SCAN": 3.06, "PBEsol": 2.49, "LDA": 2.7, "HSE06": 3.82}], "agreement": {"margin": 0.03, "all methods": {"on_each_member's_sign": {"agree": 4, "disagree": 0}, "on_each_pair's_order": {"agree": 6, "disagree": 0}}, "r²SCAN against r²SCAN+rVV10": {"on_each_member's_sign": {"agree": 4, "disagree": 0}, "on_each_pair's_order": {"agree": 6, "disagree": 0}, "mean_difference": 0.01, "mean_absolute_difference_as_percent_of_the_mean_size": 0.5, "mean_absolute_difference_in_changes_between_members_as_percent_of_their_mean_size": 1.3}, "PBEsol against r²SCAN+rVV10": {"on_each_member's_sign": {"agree": 4, "disagree": 0}, "on_each_pair's_order": {"agree": 6, "disagree": 0}, "mean_difference": -0.375, "mean_absolute_difference_as_percent_of_the_mean_size": 17.1, "mean_absolute_difference_in_changes_between_members_as_percent_of_their_mean_size": 21.8}, "LDA against r²SCAN+rVV10": {"on_each_member's_sign": {"agree": 4, "disagree": 0}, "on_each_pair's_order": {"agree": 6, "disagree": 0}, "mean_difference": -0.35, "mean_absolute_difference_as_percent_of_the_mean_size": 15.9, "mean_absolute_difference_in_changes_between_members_as_percent_of_their_mean_size": 9.6}, "HSE06 against r²SCAN+rVV10": {"on_each_member's_sign": {"agree": 4, "disagree": 0}, "on_each_pair's_order": {"agree": 6, "disagree": 0}, "mean_difference": 0.788, "mean_absolute_difference_as_percent_of_the_mean_size": 35.9, "mean_absolute_difference_in_changes_between_members_as_percent_of_their_mean_size": 7.2}}}, {"quantity": "the barrier to uniform reversal by the layered hexagonal structure, in meV per formula unit", "methods_and_checks": ["DFT, from structures that the learned potential PET-MAD proposed. Each semilocal functional has its own relaxations, and any other method is a single point on those of r²SCAN+rVV10. A film is a bulk cell, strained from its own composition's stress-free wurtzite phase. A barrier is its top over the starting state, so it leaves out the larger climb from any lower structure on the way. Barriers have no measured values. The nearest checks against measurements follow, for r²SCAN+rVV10. The steepest slope of a uniform reversal's energy against its polarisation, in stress-free cells, against alloy films' coercive fields: 4.0 times as large on 9 values (mark 50%). This missed our marks. In clamped AlScN it's 6 times. Films switch by nuclei and moving walls. That slope's relative changes, against those of coercive fields: the changes are 39% off; 12 of 14 go the right way. This met our marks."], "members": [{"member": "Ti", "r²SCAN+rVV10": 479.7, "r²SCAN": 485.9, "PBEsol": 430.3, "LDA": 432.1, "HSE06": 479.6}, {"member": "Zr", "r²SCAN+rVV10": 425.6, "r²SCAN": 429.5, "PBEsol": 383.9, "LDA": 386.2, "HSE06": 421.7}, {"member": "Hf", "r²SCAN+rVV10": 447.6, "r²SCAN": 449.5, "PBEsol": 395.7, "LDA": 398.3, "HSE06": 448.0}, {"member": "Si", "r²SCAN+rVV10": 585.6, "r²SCAN": 581.2, "PBEsol": 547.1, "LDA": 562.0, "HSE06": 585.1}], "agreement": {"margin": 2.0, "all methods": {"on_each_member's_sign": {"agree": 4, "disagree": 0}, "on_each_pair's_order": {"agree": 6, "disagree": 0}}, "r²SCAN against r²SCAN+rVV10": {"on_each_member's_sign": {"agree": 4, "disagree": 0}, "on_each_pair's_order": {"agree": 6, "disagree": 0}, "mean_difference": 1.9, "mean_absolute_difference_as_percent_of_the_mean_size": 0.8, "mean_absolute_difference_in_changes_between_members_as_percent_of_their_mean_size": 6.6}, "PBEsol against r²SCAN+rVV10": {"on_each_member's_sign": {"agree": 4, "disagree": 0}, "on_each_pair's_order": {"agree": 6, "disagree": 0}, "mean_difference": -45.4, "mean_absolute_difference_as_percent_of_the_mean_size": 9.4, "mean_absolute_difference_in_changes_between_members_as_percent_of_their_mean_size": 9.4}, "LDA against r²SCAN+rVV10": {"on_each_member's_sign": {"agree": 4, "disagree": 0}, "on_each_pair's_order": {"agree": 6, "disagree": 0}, "mean_difference": -40.0, "mean_absolute_difference_as_percent_of_the_mean_size": 8.2, "mean_absolute_difference_in_changes_between_members_as_percent_of_their_mean_size": 16.7}, "HSE06 against r²SCAN+rVV10": {"on_each_member's_sign": {"agree": 4, "disagree": 0}, "on_each_pair's_order": {"agree": 6, "disagree": 0}, "mean_difference": -1.03, "mean_absolute_difference_as_percent_of_the_mean_size": 0.3, "mean_absolute_difference_in_changes_between_members_as_percent_of_their_mean_size": 2.6}}}, {"quantity": "the barrier on the lowest free path found, in meV per formula unit", "methods_and_checks": ["DFT, from structures that the learned potential PET-MAD proposed. Each semilocal functional has its own relaxations, and any other method is a single point on those of r²SCAN+rVV10. A film is a bulk cell, strained from its own composition's stress-free wurtzite phase. A barrier is its top over the starting state, so it leaves out the larger climb from any lower structure on the way. On a free path the rows of atoms needn't reverse in step, so its barrier depends on the cell's size. The main method is r²SCAN+rVV10. The other methods have only the saddle that is highest in the main one. Barriers have no measured values. The nearest checks against measurements follow, for r²SCAN+rVV10. The steepest slope of a uniform reversal's energy against its polarisation, in stress-free cells, against alloy films' coercive fields: 4.0 times as large on 9 values (mark 50%). This missed our marks. In clamped AlScN it's 6 times. Films switch by nuclei and moving walls. That slope's relative changes, against those of coercive fields: the changes are 39% off; 12 of 14 go the right way. This met our marks."], "members": [{"member": "Ti", "r²SCAN+rVV10": 62.3, "r²SCAN": 58.9, "PBEsol": 61.5, "LDA": 63.4, "HSE06": 58.1}, {"member": "Zr", "r²SCAN+rVV10": 37.6, "r²SCAN": 36.8, "PBEsol": 35.8, "LDA": 36.9, "HSE06": 34.4}, {"member": "Hf", "r²SCAN+rVV10": 38.9, "r²SCAN": 36.9, "PBEsol": 38.2, "LDA": 40.2, "HSE06": 34.8}, {"member": "Si", "r²SCAN+rVV10": 67.0, "r²SCAN": 63.4, "PBEsol": 66.5, "LDA": 69.6, "HSE06": 64.2}], "agreement": {"margin": 2.0, "all methods": {"on_each_member's_sign": {"agree": 4, "disagree": 0}, "on_each_pair's_order": {"agree": 5, "disagree": 0, "too_close_to_tell": 1}}, "r²SCAN against r²SCAN+rVV10": {"on_each_member's_sign": {"agree": 4, "disagree": 0}, "on_each_pair's_order": {"agree": 5, "disagree": 0, "too_close_to_tell": 1}, "mean_difference": -2.45, "mean_absolute_difference_as_percent_of_the_mean_size": 4.8, "mean_absolute_difference_in_changes_between_members_as_percent_of_their_mean_size": 8.8}, "PBEsol against r²SCAN+rVV10": {"on_each_member's_sign": {"agree": 4, "disagree": 0}, "on_each_pair's_order": {"agree": 5, "disagree": 0, "too_close_to_tell": 1}, "mean_difference": -0.95, "mean_absolute_difference_as_percent_of_the_mean_size": 1.8, "mean_absolute_difference_in_changes_between_members_as_percent_of_their_mean_size": 3.6}, "LDA against r²SCAN+rVV10": {"on_each_member's_sign": {"agree": 4, "disagree": 0}, "on_each_pair's_order": {"agree": 5, "disagree": 0, "too_close_to_tell": 1}, "mean_difference": 1.07, "mean_absolute_difference_as_percent_of_the_mean_size": 2.8, "mean_absolute_difference_in_changes_between_members_as_percent_of_their_mean_size": 9.1}, "HSE06 against r²SCAN+rVV10": {"on_each_member's_sign": {"agree": 4, "disagree": 0}, "on_each_pair's_order": {"agree": 5, "disagree": 0, "too_close_to_tell": 1}, "mean_difference": -3.57, "mean_absolute_difference_as_percent_of_the_mean_size": 6.9, "mean_absolute_difference_in_changes_between_members_as_percent_of_their_mean_size": 4.6}}}, {"quantity": "the polarisation that reverses by the layered hexagonal structure, in μC/cm²", "methods_and_checks": ["DFT, from structures that the learned potential PET-MAD proposed. Each semilocal functional has its own relaxations, and any other method is a single point on those of r²SCAN+rVV10. A film is a bulk cell, strained from its own composition's stress-free wurtzite phase. The nearest checks against measurements follow, for r²SCAN+rVV10. The polarisation, against the remanent one of AlScN, AlBN, AlYN, AlGdN, GaScN and ZnMgO films: 7% off on 15 values (mark 10%); the changes are 37% off; 6 of 6 go the right way. This met our marks."], "members": [{"member": "Ti", "r²SCAN+rVV10": 129.1, "r²SCAN": 128.7, "PBEsol": 128.4, "LDA": 130.2}, {"member": "Zr", "r²SCAN+rVV10": 122.6, "r²SCAN": 122.4, "PBEsol": 121.9, "LDA": 123.3}, {"member": "Hf", "r²SCAN+rVV10": 123.7, "r²SCAN": 123.4, "PBEsol": 123.0, "LDA": 124.7}, {"member": "Si", "r²SCAN+rVV10": 136.7, "r²SCAN": 136.1, "PBEsol": 136.1, "LDA": 138.5}], "agreement": {"margin": 0.3, "all methods": {"on_each_member's_sign": {"agree": 4, "disagree": 0}, "on_each_pair's_order": {"agree": 6, "disagree": 0}}, "r²SCAN against r²SCAN+rVV10": {"on_each_member's_sign": {"agree": 4, "disagree": 0}, "on_each_pair's_order": {"agree": 6, "disagree": 0}, "mean_difference": -0.375, "mean_absolute_difference_as_percent_of_the_mean_size": 0.3, "mean_absolute_difference_in_changes_between_members_as_percent_of_their_mean_size": 2.7}, "PBEsol against r²SCAN+rVV10": {"on_each_member's_sign": {"agree": 4, "disagree": 0}, "on_each_pair's_order": {"agree": 6, "disagree": 0}, "mean_difference": -0.675, "mean_absolute_difference_as_percent_of_the_mean_size": 0.5, "mean_absolute_difference_in_changes_between_members_as_percent_of_their_mean_size": 0.6}, "LDA against r²SCAN+rVV10": {"on_each_member's_sign": {"agree": 4, "disagree": 0}, "on_each_pair's_order": {"agree": 6, "disagree": 0}, "mean_difference": 1.15, "mean_absolute_difference_as_percent_of_the_mean_size": 0.9, "mean_absolute_difference_in_changes_between_members_as_percent_of_their_mean_size": 7.1}}}]}